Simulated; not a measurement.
{"material": "Pm-3n Nb₃Au(111) on Fd-3m Bi₂Ir₂O₇(111)", "family": "joints between two conductors", "design": {"substrate": "Bi2Ir2O7", "film": "Nb3Au", "fit": 1}, "method": "One abrupt interface between two stoichiometric slabs in vacuum, at 0 K, with the film strained to the substrate. Indices are on the axes of each space group's standard setting. Each crystal was relaxed beforehand in r²SCAN+rVV10 in VASP. The learned potential PET-MAD ranked its faces and endings, and with D3 chose the arrangement, and but for magnetic metals and some other magnets set the film's thinning and inner displacements and each slab's far face, which DFT holds as they are. r²SCAN+rVV10 in our DFT code (PAW, 480 eV, dipole correction) relaxed up to 6 Å on each side of the interface, and the same atoms of each slab alone, for up to three pairs of endings. The values are those of the pair with the highest work of separation less the cost of its two cuts, which is the potential's less what the bare slabs gain in DFT.", "check_against_measurements": {"summary": "The works were compared with published values for 30 pairs. The 6 pairs of solid elements, whose values rest on estimated surface energies, were 0.27 J/m² off (root mean square), but the 24 of a metal on a carbide, nitride or boride, mostly measured as liquid drops and then raised by 28% (the median by which the solid metals' calculated surface energies exceed their liquids' measured surface tensions), were 1.3 J/m² too high on average, and their differences hardly beat predicting none (1.15 against 1.26 J/m²). The work functions of 41 faces, nearly all of elements, were 0.31 eV off, and 0.11 eV too low on average. Works between other compounds, and the distance, are unchecked. About a fifth of the library was added after this comparison: most of its magnets, ordered alloys and semimetals, every crystal of over 24 atoms, and those with Pr, Nd or a noble gas.", "properties": {"work of separation": {"bar": "missed, with an error in a change of 1.18 J/m², against a bar of 0.45 and 1.44 for predicting no change", "least_change_taken_as_resolved": "1.45 J/m²"}, "contact potential": {"bar": "missed, with an error in a change of 0.41 eV, against a bar of 0.30 and 0.82 for predicting no change", "least_change_taken_as_resolved": "0.45 eV"}}}, "warnings": ["Nothing tests how far the two crystals would react in time, or whether this interface could be grown. Other faces, endings or oxygen contents can give very different values."], "caution": "Some of these results are doubtful; see the notes after them.", "substrate": {"formula": "Bi2Ir2O7", "space_group": "Fd-3m", "lattice_lengths_A": [10.308, 10.308, 10.308], "face": "(111)", "cells_in_the_ending": 1, "outer_planes_before_relaxing": "O₄, Bi₃Ir at 1.0 Å, O₄ at 1.9 Å", "on_the_relaxed_bare_face": "each element's outermost atom lies at a depth of 0.0 Å for O, 0.9 Å for Bi and 0.9 Å for Ir", "bare_work_function_eV": 5.78}, "film": {"formula": "Nb3Au", "space_group": "Pm-3n", "lattice_lengths_A": [5.203, 5.203, 5.203], "face": "(111)", "cells_in_the_ending": 1, "outer_planes_before_relaxing": "Nb₃, Au at 0.8 Å, Nb₃ at 1.5 Å, Au at 2.3 Å", "on_the_relaxed_bare_face": "each element's outermost atom lies at a depth of 0.0 Å for Nb and 0.4 Å for Au", "note": "The lattice lengths are the unstrained crystal's, and the bare levels the strained film's.", "bare_work_function_eV": 3.96}, "fit": "1 cell of Nb₃Au(111) on 1 of Bi₂Ir₂O₇(111), with [01-1] along [10-1], in 46.0 Å² and 76 atoms; the film is strained by −0.9% and −0.9% in the plane and +1.5% along its normal", "values": {"work_of_separation_J_per_m2": 3.99, "shortest_distance_across_A": 1.91, "contact_potential_eV": -1.82}, "standard_errors": {"work_of_separation_J_per_m2": 0.07, "contact_potential_eV": 0.95, "shortest_distance_across_A": 0.04}, "definitions": {"work_of_separation_J_per_m2": "The energy to part the interface into two relaxed slabs, with the film still strained.", "shortest_distance_across_A": "The shortest distance between an atom of the substrate and one of the film.", "contact_potential_eV": "The film's work function less the substrate's, on the bare faces that join.", "standard_errors": "Rough allowances for tied endings, a field in a slab, charge in r²SCAN's bands or a semimetal's gap on the k-mesh. They aren't statistical, and leave out the method's own error."}, "search": ["the learned potential PET-MAD, with D3's dispersion, relaxed 64 placings of 4 pairs of endings, and has a work of separation of 4.01 J/m² for this one", "Bi₂Ir₂O₇ ends, before relaxing and in one cell of its face, in O₄, Bi₃Ir at 1.0 Å, O₄ at 1.9 Å", "Nb₃Au ends, before relaxing and in one cell of its face, in Nb₃, Au at 0.8 Å, Nb₃ at 1.5 Å, Au at 2.3 Å"], "other_endings": ["in the same DFT with Bi₂Ir₂O₇ ending in O₃, BiIr₃ at 0.5 Å, O₃ at 1.0 Å, O₄ at 2.5 Å, which ranks 0.13 J/m² behind: contact potential +0.08 eV and work of separation 3.86 J/m², with a bare work function of 3.88 eV for Bi₂Ir₂O₇ and Nb–O nearest across (its joined cell's furthest atom, of Nb, moved 0.58 Å)", "in the same DFT with Bi₂Ir₂O₇ ending in O₃, BiIr₃ at 0.5 Å, O₃ at 1.0 Å, O₄ at 2.5 Å and Nb₃Au ending in Au, Nb₃ at 0.8 Å, Au at 1.5 Å, Nb₃ at 2.3 Å, which ranks 0.26 J/m² behind: contact potential +0.24 eV and work of separation 3.73 J/m², with a bare work function of 3.88 eV for Bi₂Ir₂O₇, a bare work function of 4.12 eV for Nb₃Au and Nb–O nearest across (its joined cell's furthest atom, of Nb, moved 0.28 Å)", "another pair of endings ties with the first, in this ranking or in the potential's alone, so its values could have come first"], "bonding": "shortest distance across 1.91 Å (Nb–O, the film's atom first); contacts within 1.17 times their covalent radii and 0.7 Å of both atoms' shortest: Nb–O 15.2 per nm² at 1.91–2.13 Å", "structure": {"cell_A": [[7.289, 0.0, 0.0], [-3.644, 6.312, 0.0], [0.0, 0.0, 38.4]], "symbols": "O O O Bi Ir Ir Ir O O O O O O O Bi Bi Bi Ir O O O O O O O Bi Ir Ir Ir O O O O O O O Bi Bi Bi Ir O O O O Au Nb Nb Nb Au Nb Nb Nb Au Nb Nb Nb Au Nb Nb Nb Au Nb Nb Nb Au Nb Nb Nb Au Nb Nb Nb Au Nb Nb Nb", "substrate_atoms": 44, "positions_from_the_learned_potential_A": [[-0.0, 2.51, 7.66], [-1.47, 5.06, 7.64], [1.47, 5.06, 7.65], [7.25, 0.0, 7.85], [1.76, 3.19, 8.17], [-1.76, 3.2, 8.17], [-0.01, 6.25, 8.17], [3.64, 3.91, 8.55], [5.2, 1.21, 8.55], [2.09, 1.21, 8.56], [1.53, 3.33, 10.09], [0.0, 5.97, 10.09], [-1.53, 3.33, 10.09], [7.28, 0.0, 9.94], [5.5, 1.04, 11.05], [1.78, 1.03, 11.04], [3.64, 4.25, 11.05], [-0.0, 4.21, 11.03], [3.64, 2.11, 11.67], [-1.51, 5.08, 12.05], [-0.0, 2.46, 12.05], [1.51, 5.08, 12.05], [3.64, 4.55, 13.52], [5.76, 0.87, 13.52], [1.52, 0.88, 13.51], [3.67, 2.08, 13.99], [-1.83, 5.27, 14.02], [1.83, 5.26, 14.03], [0.0, 2.08, 14.01], [-0.0, 5.97, 14.59], [1.51, 3.32, 14.57], [-1.51, 3.33, 14.59], [-2.17, 5.43, 16.02], [0.04, 1.71, 15.99], [2.15, 5.37, 16.05], [3.66, 2.31, 16.39], [1.67, 3.17, 16.81], [-1.7, 3.31, 16.87], [0.02, 6.23, 17.0], [0.01, 0.01, 17.05], [0.63, 3.53, 19.65], [5.66, 1.09, 17.87], [4.02, 4.6, 18.27], [1.64, 0.88, 17.96], [3.14, 5.77, 30.76], [5.06, 3.53, 30.07], [0.49, 2.25, 30.07], [0.23, 5.24, 30.08], [3.15, 1.57, 29.54], [-2.26, 5.67, 28.7], [5.95, 1.15, 28.7], [2.1, 4.2, 28.7], [-0.5, 3.68, 27.79], [1.35, 1.55, 27.25], [4.06, 0.03, 27.26], [4.02, 3.13, 27.26], [3.15, 5.77, 26.46], [1.34, 3.67, 25.65], [-1.41, 5.27, 25.66], [5.86, 2.08, 25.66], [3.15, 1.57, 24.94], [1.31, 5.77, 24.16], [4.06, 4.19, 24.19], [0.42, 1.03, 24.17], [-0.47, 3.68, 23.41], [4.97, 1.59, 22.73], [2.22, 3.12, 22.68], [-1.45, 6.29, 22.62], [3.1, 5.77, 21.97], [4.93, 3.7, 21.28], [0.34, 2.15, 21.06], [0.32, 5.17, 20.9], [3.21, 1.58, 20.47], [-2.43, 6.1, 19.6], [5.72, 0.75, 19.75], [2.61, 4.14, 19.61]], "relaxed_positions_A": [[-0.0, 2.51, 7.66], [-1.47, 5.06, 7.64], [1.47, 5.06, 7.65], [7.25, 0.0, 7.85], [1.76, 3.19, 8.17], [-1.76, 3.2, 8.17], [-0.01, 6.25, 8.17], [3.64, 3.91, 8.55], [5.2, 1.21, 8.55], [2.09, 1.21, 8.56], [1.53, 3.33, 10.09], [0.0, 5.97, 10.09], [-1.53, 3.33, 10.09], [7.28, 0.0, 9.94], [5.5, 1.04, 11.05], [1.78, 1.03, 11.04], [3.64, 4.25, 11.05], [-0.0, 4.21, 11.03], [3.64, 2.11, 11.67], [-1.51, 5.08, 12.05], [-0.0, 2.46, 12.05], [1.51, 5.08, 12.05], [3.65, 4.57, 13.51], [5.79, 0.86, 13.5], [1.52, 0.87, 13.5], [3.64, 2.1, 14.04], [-1.83, 5.27, 14.02], [1.84, 5.26, 14.03], [0.01, 2.07, 14.02], [0.0, 5.95, 14.58], [1.51, 3.32, 14.57], [-1.5, 3.33, 14.58], [-2.13, 5.46, 16.02], [0.0, 1.69, 15.98], [2.16, 5.39, 16.03], [3.58, 2.22, 16.3], [1.63, 3.27, 16.88], [-1.67, 3.27, 16.85], [-0.04, 6.23, 16.93], [0.03, 0.01, 17.05], [0.77, 3.58, 19.79], [5.75, 1.05, 17.95], [4.1, 4.69, 18.32], [1.61, 0.83, 18.03], [3.13, 5.81, 30.9], [5.05, 3.57, 30.22], [0.48, 2.29, 30.22], [0.22, 5.28, 30.22], [3.14, 1.6, 29.69], [-2.27, 5.7, 28.85], [5.94, 1.19, 28.85], [2.09, 4.24, 28.85], [-0.51, 3.71, 27.94], [1.34, 1.59, 27.39], [4.05, 0.07, 27.4], [4.01, 3.17, 27.4], [3.14, 5.81, 26.61], [1.33, 3.71, 25.8], [-1.42, 5.31, 25.8], [5.85, 2.12, 25.8], [3.13, 1.61, 25.08], [1.28, 5.82, 24.29], [4.06, 4.2, 24.32], [0.42, 1.08, 24.3], [-0.47, 3.72, 23.53], [4.97, 1.62, 22.86], [2.21, 3.18, 22.86], [-1.43, 6.37, 22.78], [3.09, 5.81, 22.11], [4.96, 3.76, 21.43], [0.35, 2.19, 21.16], [0.18, 5.18, 20.94], [3.24, 1.65, 20.62], [-2.4, 6.12, 19.7], [5.74, 0.74, 19.84], [2.69, 4.21, 19.63]], "largest_force_eV_per_A": 0.07}, "notes_on_the_results": {"warnings": ["The joined cell has rearranged, moving an atom of O in Bi₂Ir₂O₇ by 2.3 Å, and another search could end elsewhere.", "The crystals have begun to react or mix, and the values include that. These atoms have lost at least half of their shortest bonds to their own crystal, and are bonded to the other: 1 O of Bi₂Ir₂O₇ (from Bi to Nb)."]}, "run_times": ["structure search with the learned potential PET-MAD and D3 (76 atoms): 376 s on 16 vCPUs (AMD EPYC).", "r²SCAN+rVV10 relaxation of a slab in our DFT code, 7 runs (32 to 76 atoms): 105 to 530 s each on 16 vCPUs (AMD EPYC).", "r²SCAN+rVV10 single point of a slab in our DFT code, 7 runs (32 to 76 atoms): 37 to 260 s each on 16 vCPUs (AMD EPYC, Intel Xeon)."]}